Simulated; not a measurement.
{"formula": "Ba3W2O9", "space_group": "R-3m", "property": "vacancy", "of": {"defect": "W vacancy", "charge": 0}, "method": {"name": "r²SCAN supercell, relaxed in a fixed cell", "program": "dft", "known_error": "In 25 pure metals the vacancy's energy was 0.3 eV from the measured one on average and up to 1.1 eV off, and five vacancies other than O's in compounds with a gap were 0.2 to 1.1 eV too low; no alloy or metallic compound was checked, and of magnetic compounds only two oxides, whose O vacancies were 0.3 and 0.9 eV too high."}, "notes": ["It is in a supercell of 84 atoms that repeats every 11.2 Å.", "In the compound the chemical potential of W is at most its element's, and wherever it is lower, the vacancy costs less by as much.", "Only the neutral defect was calculated, though in a crystal with a gap a charged one may cost less.", "The values leave out spin–orbit coupling.", "The remaining notes are on the crystal's structure and ground state.", "In a wide-gap oxide of Ti, V, Nb, Ta, Mo or W, the gap in r²SCAN is typically 0 to 15% below the measured edge of absorption, by our tests."], "caution": "Some of these results are doubtful; see the notes after them.", "structure": {"cell": {"a": 5.742, "c": 20.9}, "sites": [["Ba", "3a", 0, 0, 0], ["Ba", "6c", 0, 0, 0.2122], ["W", "6c", 0, 0, 0.3944], ["O", "9e", 0.5, 0, 0], ["O", "18h", 0.1584, 0.8416, 0.5624]], "relaxed_in": "r²SCAN", "starting_structure": "a calculated one from the Open Quantum Materials Database"}, "values": {"formation_energy_with_its_atom_put_in_its_element_eV": 12.12, "the_same_with_no_atom_moved_eV": 18.97, "element_as": "bcc W (space group Im-3m)", "change_of_net_moment_muB": 2.0}, "ground_state": {"method": "r²SCAN", "program": "dft", "energy_above_hull_meV_per_atom": 0, "magnetic_order": "none"}, "notes_on_the_results": {"notes": ["Those differ slightly, which adds to the error of any difference between the runs, and can by itself fail a check.", "Relaxing moves the nearest atoms: 6 O by between 0.91 Å inwards and 0.45 Å outwards. That counts only the distance from the site, and the whole move is up to 1.61 Å. The distances that shorten by 0.4 Å or more, to under 3.6 Å, are 2 O–O from 2.73 to 1.34 Å, 1 Ba–O from 4.90 to 3.37 Å, 1 O–O from 2.73 to 2.25 Å, 1 O–O from 2.87 to 2.37 Å, 1 O–O from 3.90 to 3.02 Å, 1 O–O from 4.09 to 3.05 Å and 3 more, which may include new bonds.", "The crystal's gap in r²SCAN is 3.16 eV, and the vacancy leaves 1.0 empty states in it, about 0.9 eV above the valence band, and 1.0 empty states in it, about 1.6 eV above the valence band.", "Many real oxides, nitrides and halides trap a hole on one or two anions beside a cation's vacancy, and a functional without exact exchange tends to spread it. So such a vacancy's empty levels may lie much deeper in the gap, and nothing here shows that it is a shallow acceptor.", "The vacancy is set against the supercell relaxed without it, which lies 0.02 eV under the undistorted crystal. A learned potential (PET-OMat) gave DFT its first guess, and found no other low minimum by pushing the atoms around this vacancy. Eight further starting structures for DFT had a new bond or two between the vacancy's anions, or one anion moved into the empty site. One of the first kind gave the lowest form. Its lead over the other forms may include the crystal's own gain. Also relaxed: the same site from its first guess, 0.04 eV higher (its largest move is O's 1.60 Å and its shortest new contact is O–O at 1.34 Å); the same site from a starting structure with bonded anions, 0.76 eV higher (its largest move is O's 1.82 Å, its shortest new contact is O–O at 1.41 Å and its highest filled level lies about 0.7 eV above the valence band); the same site from a starting structure with bonded anions, 1.22 eV higher (its largest move is O's 2.39 Å and its shortest new contact is O–O at 1.44 Å); the same site from a starting structure with bonded anions, 1.68 eV higher; the same site from a starting structure with bonded anions, 2.85 eV higher; the same site from a starting structure with bonded anions, 2.87 eV higher."]}, "run_times": {"this_property": ["The learned potential PET-OMat, relaxations of a supercell with a vacancy (83 atoms, 1 defect position): 2.5 min on 16 vCPUs (AMD EPYC).", "r²SCAN relaxation in a fixed cell, 15 runs (8 k-points): from 57 s (83 atoms, 8 steps) to 3.8 min (83 atoms, spin-polarised, 16 steps) on 16 vCPUs (AMD EPYC), summing to 31 min.", "r²SCAN single point, 27 runs: from 40 s to 2.4 min (both of those: 83 atoms, 8 k-points, spin-polarised) on 16 vCPUs, summing to 28 min.", "r²SCAN single point, 2 runs (14 atoms): 13 s (48 k-points) and 14 s (108 k-points) on 4 vCPUs (AMD EPYC).", "r²SCAN single point, 4 runs (83 atoms, 8 k-points, spin-polarised): 2.9 to 7.1 min each on 16 vCPUs (AMD EPYC), summing to 18 min.", "Together these used 21 vCPU-hours.", "Its runs, timed or not, include those on the perfect crystal, but not any shared ones behind its element's energy."]}}